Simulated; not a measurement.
{"formula": "Ag4Sn", "space_group": "I4/m", "property": "Mössbauer parameters", "of": {"nucleus": "119Sn"}, "method": {"name": "r²SCAN", "program": "dft", "known_error": "In our tests its isomer shifts missed 27 measured ones by 0.12 mm/s on average, and its splittings were typically a quarter off, and too large for tin(II)."}, "notes": ["The parameters are for atoms at rest. Velocities are for the γ ray of 23.87 keV. The splitting has the sign of eQVzz, for the excited level's tabulated quadrupole moment Q of −132 mb (Stone, IAEA, INDC(NDS)-0833, 2021).", "The isomer shift is against CaSnO₃ or SnO₂, from the density at the nucleus by a straight line that is fitted to the measured shifts of 27 sites. How well it ranks similar crystals hasn't been tested.", "Spin–orbit coupling is left out, which can move the gradients at and beside Sn. In our tests it moved some heavy elements' by next to nothing, and Bi's in Bi₂Se₃ by over half.", "The remaining notes are on the crystal's structure and ground state.", "r²SCAN puts grey tin, the reference for Sn, about 0.1 eV per atom too far below white tin, the metal (against the real difference in Mehl et al., arXiv:2010.07168). So a metal's formation energy can be about 0.1 eV too high for each Sn atom, as our fit to measured intermetallics also finds, with a wide scatter. That changes its energy above the hull only where elemental Sn is a competing phase."], "values": {"sites": {"Sn": {"isomer_shift_mm_per_s": 2.06, "quadrupole_splitting_mm_per_s": -0.12, "Vzz_1e21_V_per_m2": 1.49, "asymmetry": 0, "Vzz_axis": "along c"}}}, "structure": {"cell": {"a": 6.59, "c": 4.253}, "sites": [["Ag", "8h", 0.1955, 0.3981, 0], ["Sn", "2a", 0, 0, 0]], "relaxed_in": "r²SCAN", "starting_structure": "a calculated one, made by putting other elements into a structure from the Materials Project or the Crystallography Open Database and relaxing it with the learned potential PET-OMat"}, "ground_state": {"method": "r²SCAN", "program": "dft", "energy_above_hull_meV_per_atom": 26, "magnetic_order": "none"}, "notes_on_the_results": {"notes": ["At Sn, a coarser mesh of k-points changes the quadrupole splitting by 0.02 mm/s.", "By Löwdin's projections, Sn's valence shell holds 1.65 s and 3.33 p electrons, of which the p orbital along the axis of Vzz holds 1.08 electrons, and the two across it 1.12 each on average. These counts move charge from anions to cations, so they compare only between sites with like neighbours, and to about 0.03 electron. In our tests an imbalance of under 0.2 electron followed the gradient poorly. In a few test crystals an s electron was worth about +3.6 mm/s of shift, and a p electron −0.4."]}, "run_times": {"this_property": ["r²SCAN single point with electric field gradients (5 atoms, 4,860 k-points): 13 s on 16 vCPUs (AMD EPYC).", "r²SCAN single point with electric field gradients (5 atoms, 2,048 k-points): 20 s on 4 vCPUs (AMD EPYC).", "r²SCAN single point (5 atoms, 1,215 k-points): 18 s on 4 vCPUs (AMD EPYC).", "Together these used 6.0 vCPU-minutes."]}}